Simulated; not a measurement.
{"formula": "Na3Pu4O12", "space_group": "P-1", "property": "refractive index and optical absorption", "method": {"name": "r²SCAN by independent particles, moved to HSE06's gap, without excitons, local fields, phonons or spin–orbit coupling", "program": "dft", "known_error": "We have no test on magnets, and in our tests on 54 other crystals with direct gaps over 1.2 eV, it missed the refractive index measured below the gap by 3% on average."}, "notes": ["Spin–orbit coupling, which is left out, splits a partly filled f shell, and may change the gap and this spectrum markedly.", "The onsets share the error of HSE06's gap. We have no test on such magnets, and in our tests on four magnetic dioxides of actinides HSE06 missed the measured gap by 0.3 eV on average.", "Coordinates of k are in the reciprocal axes of the conventional cell.", "The remaining notes are on the crystal's structure and ground state.", "A partly filled 5f shell has several states in r²SCAN, and a calculation can end in one that is up to 0.1 eV per atom above the lowest, with another gap and another ranking of the magnetic orders. An order of the 5f electrons can distort a crystal far more here than it really does: in our tests it strained a cubic one by 3.5%.", "r²SCAN puts the filled 5f levels of plutonium too high and the empty ones too low, so the real gap may be much wider than r²SCAN's, as it was by 1.5 to 2 eV in our tests of three dioxides.", "With spin–orbit coupling a gap in r²SCAN is usually too narrow, so it needn't be nearer the real one than the gap without.", "r²SCAN can choose the wrong magnetic order, or give one to a crystal that really has none."], "caution": "Some of these results are doubtful; see the notes after them.", "values": {"refractive_index_at_long_wavelengths": 2.18, "electronic_permittivity": 4.76, "refractive_index_at_589_nm": 2.36, "refractive_index_at_589_nm_by_polarisation": {"at 51° from b": 2.27, "at 26° from c": 2.38, "at 21° from a": 2.43}, "birefringence_at_long_wavelengths": 0.131, "birefringence_at_589_nm": 0.165, "abbe_number": null, "onset_of_direct_absorption_at_1_per_μm_eV": 2.34, "onset_above_band_gap_eV": 0.19, "onset_of_direct_absorption_at_10_per_μm_eV": 2.95, "direct_absorption_at_589_nm_per_μm": 0, "efficiency_of_an_ideal_solar_cell_0.5_μm_thick_by_direct_absorption_percent": 14.8}, "structure": {"cell": {"a": 7.024, "b": 7.122, "c": 7.124, "alpha": 109.34, "beta": 108.55, "gamma": 108.64}, "sites": [["Na", "1a", 0, 0, 0], ["Na", "1e", 0.5, 0.5, 0], ["Na", "1f", 0.5, 0, 0.5], ["Pu", "1b", 0, 0, 0.5], ["Pu", "1c", 0, 0.5, 0], ["Pu", "1d", 0.5, 0, 0], ["Pu", "1h", 0.5, 0.5, 0.5], ["O", "2i", 0.0959, 0.8189, 0.3217], ["O", "2i", 0.175, 0.4003, 0.1801], ["O", "2i", 0.2264, 0.0255, 0.8095], ["O", "2i", 0.2778, 0.6872, 0.0036], ["O", "2i", 0.3241, 0.3226, 0.5963], ["O", "2i", 0.4832, 0.1858, 0.2788]], "relaxed_in": "r²SCAN", "starting_structure": "a calculated one from the Alexandria database"}, "ground_state": {"method": "r²SCAN", "program": "dft", "energy_above_hull_meV_per_atom": 100, "magnetic_order": "ferrimagnetic"}, "notes_on_the_results": {"notes": ["Every transition is moved up by 1.56 eV, which makes the least direct gap 2.23 eV, as in HSE06. The band gap in HSE06 is 2.16 eV, and without phonons nothing is absorbed between the two.", "The transition across r²SCAN's least direct gap, at the zone-boundary point k = (0.5, −0.5, 0.5), is forbidden or nearly so: its Kane energy 2|p|²/m is under 0.01 eV. No transition at that point up to 3.0 eV higher has a mean Kane energy of 1 eV.", "Some polarisation reaches 1 per μm at 2.30 eV, and at 2.44 eV all of them do, a spread of 0.14 eV. The first polarisation lies at 47° from b and the last at 48° from c, 64° apart.", "Up to 9 eV, the mean ε₂, smoothed by 0.1 eV, has peaks of 2.2 at 3.9 eV and 5.4 at 7.5 eV.", "The mean index rises by 0.2019 from 656 to 486 nm, for an Abbe number of 6.7, which doesn't count, since the crystal absorbs at or near those wavelengths.", "Sunlight (AM1.5G) offers 11.4 mA/cm² above the band gap of 2.16 eV, of which a film 500 nm thick on a mirror, with no reflection at its front, absorbs 8.7 by direct transitions. With only the radiative loss of a perfect absorber with that gap, a film's efficiency would be 14.8%. That is as uncertain as the absorption near the edge.", "The shift exceeds the gap that it corrects, so the strength of the absorption near the edge is uncertain. Where that absorption is strong, the index is uncertain too, even at long wavelengths. In a magnet one shift for all transitions is crude, and those within an ion's own shell, which colour many such crystals, are missing. With Pu, spin–orbit coupling could lower the edge by anything from almost nothing to about 1.2 eV, and no value from this spectrum is corrected for that. If p, d or f levels of Pu form a band edge, spin–orbit coupling mixes them, which can brighten a weak or forbidden transition, though not one that parity forbids, and can shrink the spread between polarisations. r²SCAN misplaces the f levels of Pu, so the transitions from or to them are unreliable.", "The remaining notes are on the crystal's structure and ground state.", "The crystal's relaxation began in space group Im-3 with 19 atoms in the primitive cell, and didn't keep that symmetry.", "The ground state's moments on plutonium are the spins alone, without the orbital moments that spin–orbit coupling brings. The real moments on plutonium, and their order, may be quite different, or they may vanish.", "Against the structure on which the magnetic orders were first compared, the lowest one's relaxation strains the crystal by up to 2.4% and shifts atoms by up to 0.24 Å."]}, "run_times": {"this_property": ["HSE06 single point with band energies, 2 runs (19 atoms, 3×3×3 k-mesh, bands at 8 k-points, spin-polarised): 13 to 15 min each on 16 vCPUs.", "PBEsol+U single point, 2 runs (19 atoms, 2×2×2 k-mesh, spin-polarised): 66 s to 2.2 min each on 4 vCPUs (Intel Xeon).", "PBEsol+U search for the lowest filling of the orbitals (19 atoms, 2×2×2 k-mesh, spin-polarised, light settings): 3.9 min on 4 vCPUs (Intel Xeon).", "r²SCAN single point with independent-particle optics, 2 runs (19 atoms, 6×6×6 k-mesh, spin-polarised): 9.1 min (1 k-point for the optics, 73 empty bands) and 34 min (108 empty bands, k·p interpolation between the k-points) on 16 vCPUs (Intel Xeon).", "Together these used 20 vCPU-hours."]}}